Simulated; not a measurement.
{"formula": "V3Mo2Cr2", "space_group": "C2/m", "property": "electric field gradients and quadrupole couplings", "method": {"name": "r²SCAN", "program": "dft", "known_error": "In our tests on 74 crystals, none a known magnet or with a U, 83 quadrupole couplings lay typically 10% from the measured ones, but small ones can be far off, and in four salts with nearly degenerate d orbitals Fe's Mössbauer splittings were mostly 1.6 to 3 times too large."}, "notes": ["The gradients are for atoms at rest. Vzz is the tensor's principal value of largest size. A coupling is the size of eQVzz/h, for the isotope's tabulated quadrupole moment Q (Stone, IAEA, INDC(NDS)-0833, 2021). A site's number counts its element's sites in the structure's order.", "The gradients are those of the magnetic state, whose order, uneven filling of the orbitals or slight distortion can give a site a gradient or an asymmetry that the structure's symmetry forbids. Where it makes a site's atoms differ, the largest is given. An NQR line leaves out the hyperfine field of that order, which would split it.", "The remaining notes are on the crystal's structure and ground state.", "r²SCAN puts the magnetic metals Cr, Fe and Co too low in energy beside many of their compounds, so one that has been made can seem unstable, most of all where that element is among its competing phases.", "A non-collinear magnetic order, of which none was calculated, may be lower.", "r²SCAN can give a metal moments that are too large, or that the real one lacks, and can choose the wrong order."], "caution": "Some of these results are doubtful; see the notes after them.", "values": {"sites": {"V1": {"Vzz_1e21_V_per_m2": 1.12, "asymmetry": 0.28, "Vzz_axis": "at 24° to its shortest bond (to V)", "isotope": "51V", "quadrupole_coupling_size_MHz": 1.41, "highest_NQR_line_MHz": 0.3}, "V2": {"Vzz_1e21_V_per_m2": 0.38, "asymmetry": 0.96, "Vzz_axis": "along its bonds to Mo and V", "isotope": "51V", "quadrupole_coupling_size_MHz": 0.482, "highest_NQR_line_MHz": 0.093}, "Mo": {"Vzz_1e21_V_per_m2": -1.8, "asymmetry": 0.01, "isotope": "95Mo", "quadrupole_coupling_size_MHz": 0.956, "highest_NQR_line_MHz": 0.287}, "Cr": {"Vzz_1e21_V_per_m2": 0.48, "asymmetry": 0.48, "isotope": "53Cr", "quadrupole_coupling_size_MHz": 1.75, "highest_NQR_line_MHz": 0.908}}}, "structure": {"cell": {"a": 17.369, "b": 4.239, "c": 2.624, "beta": 94.93}, "sites": [["V", "2a", 0, 0, 0], ["V", "4i", 0.138, 0, 0.4232], ["Mo", "4i", 0.2877, 0, 0.8638], ["Cr", "4i", 0.4318, 0, 0.29]], "relaxed_in": "r²SCAN", "starting_structure": "a calculated one from the Alexandria database"}, "ground_state": {"method": "r²SCAN", "program": "dft", "energy_above_hull_meV_per_atom": 87, "magnetic_order": "antiferromagnetic"}, "notes_on_the_results": {"notes": ["At V2, a coarser mesh of k-points changes the gradient by 14%.", "By Löwdin's projections, V1's d orbitals hold 3.97 electrons, and dxy + dx²−y² − (dxz + dyz)/2 − dz² is −0.04, with z along the axis of Vzz; V2's d orbitals hold 3.94 electrons, and dxy + dx²−y² − (dxz + dyz)/2 − dz² is 0.00, with z along the axis of Vzz. These counts move charge from anions to cations, so they compare only between sites with like neighbours, and to about 0.03 electron. A positive imbalance makes Vzz more positive, but uneven p orbitals, which aren't counted, often outweigh it.", "At Mo and Cr, a coarser mesh of k-points may change the gradient by up to a quarter, or by 0.04 × 10²¹ V/m² where it is small.", "Where the asymmetry is near 1, Vzz's sign and axis say little."]}, "run_times": {"this_property": ["r²SCAN single point with electric field gradients, 2 runs (14 atoms, spin-polarised): 31 s (480 k-points) and 2.8 min (1,050 k-points) on 16 vCPUs.", "r²SCAN single point (14 atoms, 480 k-points, spin-polarised): 2.4 min on 16 vCPUs (Intel Xeon).", "Together these used 91 vCPU-minutes."]}}